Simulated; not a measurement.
{"formula": "Sr5(BO3)3F", "space_group": "Pnma", "property": "infrared spectrum", "method": {"name": "r²SCAN, from the harmonic vibrations at Γ and the Born charges", "program": "dft", "known_error": "In our tests of r²SCAN on 200 measured infrared and Raman lines of 41 crystals, half of the frequencies were within 1.6% and nine in ten within 7%, soft ones worst, but no intensity was compared with a measurement."}, "notes": ["By symmetry, the optical modes are 30Ag + 24B1g + 30B2g + 24B3g, seen in Raman spectra alone; 29B1u + 23B2u + 29B3u, seen in infrared spectra alone; and 24Au, seen in neither.", "Only a few kinds of bond are examined in naming a mode's motion, so it may also stretch others.", "The lines are at their harmonic, transverse frequencies. Stability away from Γ wasn't calculated. Intensities are areas, averaged over directions and for a mole of the formula as it's written. A relative one has the largest as 100, and is null where symmetry forbids the line. Brackets give the direction of the field that is absorbed. Only the main shares of the kinetic energy are given.", "The remaining notes are on the crystal's structure and ground state.", "The gap in r²SCAN is typically 20 to 30% too narrow, by our tests."], "values": {"infrared_active_lines": 81, "strongest_line_cm-1": 1224, "its_intensity_km_per_mol": 2784, "total_intensity_km_per_mol": 10953, "highest_polar_longitudinal_frequency_cm-1": 1347, "lines": [{"frequency_cm-1": 43, "symmetry": "Au", "relative_intensity": null, "raman_active": false, "kinetic_energy": "Sr 64%, O 24%"}, {"frequency_cm-1": 49, "symmetry": "B2g", "relative_intensity": null, "raman_active": true, "kinetic_energy": "Sr 65%, O 24%"}, {"frequency_cm-1": 54, "symmetry": "B1g", "relative_intensity": null, "raman_active": true, "kinetic_energy": "Sr 81%"}, {"frequency_cm-1": 58, "symmetry": "Ag", "relative_intensity": null, "raman_active": true, "kinetic_energy": "Sr 71%, O 18%"}, {"frequency_cm-1": 61, "symmetry": "B2u (∥ b)", "relative_intensity": 0, "raman_active": false, "kinetic_energy": "Sr 80%, O 15%"}, {"frequency_cm-1": 73, "symmetry": "Au", "relative_intensity": null, "raman_active": false, "kinetic_energy": "Sr 76%, O 21%"}, {"frequency_cm-1": 74, "symmetry": "B2g", "relative_intensity": null, "raman_active": true, "kinetic_energy": "Sr 67%, O 31%"}, {"frequency_cm-1": 77, "symmetry": "Ag", "relative_intensity": null, "raman_active": true, "kinetic_energy": "Sr 82%, O 16%"}, {"frequency_cm-1": 80, "symmetry": "B1g", "relative_intensity": null, "raman_active": true, "kinetic_energy": "Sr 75%, O 22%"}, {"frequency_cm-1": 81, "symmetry": "B2u (∥ b)", "relative_intensity": 2, "raman_active": false, "kinetic_energy": "Sr 69%, O 27%"}, {"frequency_cm-1": 82, "symmetry": "B3g", "relative_intensity": null, "raman_active": true, "kinetic_energy": "Sr 84%"}, {"frequency_cm-1": 85, "symmetry": "B3g", "relative_intensity": null, "raman_active": true, "kinetic_energy": "Sr 77%, O 22%"}, {"frequency_cm-1": 86, "symmetry": "B1u (∥ c)", "relative_intensity": 0, "raman_active": false, "kinetic_energy": "Sr 59%, O 32%"}, {"frequency_cm-1": 93, "symmetry": "B1u (∥ c)", "relative_intensity": 0, "raman_active": false, "kinetic_energy": "Sr 83%"}, {"frequency_cm-1": 94, "symmetry": "B1g", "relative_intensity": null, "raman_active": true, "kinetic_energy": "Sr 88%"}, {"frequency_cm-1": 95, "symmetry": "Au", "relative_intensity": null, "raman_active": false, "kinetic_energy": "Sr 91%"}, {"frequency_cm-1": 97, "symmetry": "B3g", "relative_intensity": null, "raman_active": true, "kinetic_energy": "Sr 82%"}, {"frequency_cm-1": 98, "symmetry": "B3u (∥ a)", "relative_intensity": 0, "raman_active": false, "kinetic_energy": "Sr 83%"}, {"frequency_cm-1": 98, "symmetry": "Ag", "relative_intensity": null, "raman_active": true, "kinetic_energy": "Sr 82%"}, {"frequency_cm-1": 100, "symmetry": "B3g", "relative_intensity": null, "raman_active": true, "kinetic_energy": "Sr 90%"}, {"frequency_cm-1": 102, "symmetry": "B1g", "relative_intensity": null, "raman_active": true, "kinetic_energy": "Sr 77%, O 20%"}, {"frequency_cm-1": 105, "symmetry": "B2u (∥ b)", "relative_intensity": 0, "raman_active": false, "kinetic_energy": "Sr 74%, O 25%"}, {"frequency_cm-1": 107, "symmetry": "B2g", "relative_intensity": null, "raman_active": true, "kinetic_energy": "Sr 84%"}, {"frequency_cm-1": 108, "symmetry": "B3u (∥ a)", "relative_intensity": 0, "raman_active": false, "kinetic_energy": "Sr 89%"}, {"frequency_cm-1": 109, "symmetry": "B3u (∥ a)", "relative_intensity": 0, "raman_active": false, "kinetic_energy": "Sr 67%, F 20%"}, {"frequency_cm-1": 110, "symmetry": "B2u (∥ b)", "relative_intensity": 0, "raman_active": false, "kinetic_energy": "Sr 90%"}, {"frequency_cm-1": 110, "symmetry": "Ag", "relative_intensity": null, "raman_active": true, "kinetic_energy": "Sr 85%"}, {"frequency_cm-1": 113, "symmetry": "Au", "relative_intensity": null, "raman_active": false, "kinetic_energy": "Sr 85%"}, {"frequency_cm-1": 113, "symmetry": "B1u (∥ c)", "relative_intensity": 0, "raman_active": false, "kinetic_energy": "Sr 57%, O 28%"}, {"frequency_cm-1": 115, "symmetry": "B3u (∥ a)", "relative_intensity": 0, "raman_active": false, "kinetic_energy": "Sr 76%"}, {"frequency_cm-1": 117, "symmetry": "Ag", "relative_intensity": null, "raman_active": true, "kinetic_energy": "Sr 55%, O 23%, F 19%"}, {"frequency_cm-1": 120, "symmetry": "B2u (∥ b)", "relative_intensity": 1, "raman_active": false, "kinetic_energy": "Sr 89%"}, {"frequency_cm-1": 122, "symmetry": "Ag", "relative_intensity": null, "raman_active": true, "kinetic_energy": "Sr 83%"}, {"frequency_cm-1": 123, "symmetry": "Au", "relative_intensity": null, "raman_active": false, "kinetic_energy": "Sr 88%"}, {"frequency_cm-1": 124, "symmetry": "B1g", "relative_intensity": null, "raman_active": true, "kinetic_energy": "Sr 83%"}, {"frequency_cm-1": 126, "symmetry": "B2g", "relative_intensity": null, "raman_active": true, "kinetic_energy": "Sr 67%, O 32%"}, {"frequency_cm-1": 127, "symmetry": "B1g", "relative_intensity": null, "raman_active": true, "kinetic_energy": "Sr 78%, O 18%"}, {"frequency_cm-1": 131, "symmetry": "B2g", "relative_intensity": null, "raman_active": true, "kinetic_energy": "Sr 52%, F 30%, O 16%"}, {"frequency_cm-1": 132, "symmetry": "B1g", "relative_intensity": null, "raman_active": true, "kinetic_energy": "Sr 86%"}, {"frequency_cm-1": 132, "symmetry": "B1u (∥ c)", "relative_intensity": 0, "raman_active": false, "kinetic_energy": "Sr 71%, O 15%"}, {"frequency_cm-1": 133, "symmetry": "B3g", "relative_intensity": null, "raman_active": true, "kinetic_energy": "Sr 85%"}, {"frequency_cm-1": 136, "symmetry": "B3u (∥ a)", "relative_intensity": 0, "raman_active": false, "kinetic_energy": "Sr 74%, O 19%"}, {"frequency_cm-1": 139, "symmetry": "B2g", "relative_intensity": null, "raman_active": true, "kinetic_energy": "Sr 69%, O 26%"}, {"frequency_cm-1": 139, "symmetry": "Au", "relative_intensity": null, "raman_active": false, "kinetic_energy": "Sr 81%, O 15%"}, {"frequency_cm-1": 143, "symmetry": "B1u (∥ c)", "relative_intensity": 2, "raman_active": false, "kinetic_energy": "Sr 72%, O 17%"}, {"frequency_cm-1": 143, "symmetry": "B3u (∥ a)", "relative_intensity": 0, "raman_active": false, "kinetic_energy": "Sr 86%"}, {"frequency_cm-1": 145, "symmetry": "B1g", "relative_intensity": null, "raman_active": true, "kinetic_energy": "O 79%"}, {"frequency_cm-1": 145, "symmetry": "Ag", "relative_intensity": null, "raman_active": true, "kinetic_energy": "Sr 64%, O 26%"}, {"frequency_cm-1": 150, "symmetry": "B1u (∥ c)", "relative_intensity": 0, "raman_active": false, "kinetic_energy": "Sr 68%, O 25%"}, {"frequency_cm-1": 154, "symmetry": "B2u (∥ b)", "relative_intensity": 5, "raman_active": false, "kinetic_energy": "Sr 82%, O 17%"}, {"frequency_cm-1": 154, "symmetry": "B3g", "relative_intensity": null, "raman_active": true, "kinetic_energy": "O 67%, Sr 31%"}, {"frequency_cm-1": 156, "symmetry": "B3u (∥ a)", "relative_intensity": 0, "raman_active": false, "kinetic_energy": "Sr 79%"}, {"frequency_cm-1": 158, "symmetry": "B2g", "relative_intensity": null, "raman_active": true, "kinetic_energy": "Sr 54%, O 42%"}, {"frequency_cm-1": 159, "symmetry": "Ag", "relative_intensity": null, "raman_active": true, "kinetic_energy": "O 56%, Sr 37%"}, {"frequency_cm-1": 164, "symmetry": "Au", "relative_intensity": null, "raman_active": false, "kinetic_energy": "O 68%, Sr 24%"}, {"frequency_cm-1": 166, "symmetry": "B3g", "relative_intensity": null, "raman_active": true, "kinetic_energy": "Sr 58%, O 38%"}, {"frequency_cm-1": 169, "symmetry": "B1u (∥ c)", "relative_intensity": 2, "raman_active": false, "kinetic_energy": "Sr 57%, O 39%"}, {"frequency_cm-1": 174, "symmetry": "B3u (∥ a)", "relative_intensity": 1, "raman_active": false, "kinetic_energy": "O 65%, F 23%"}, {"frequency_cm-1": 174, "symmetry": "B2g", "relative_intensity": null, "raman_active": true, "kinetic_energy": "Sr 76%, O 20%"}, {"frequency_cm-1": 175, "symmetry": "Ag", "relative_intensity": null, "raman_active": true, "kinetic_energy": "Sr 70%, O 24%"}, {"frequency_cm-1": 175, "symmetry": "B2g", "relative_intensity": null, "raman_active": true, "kinetic_energy": "Sr 47%, O 47%"}, {"frequency_cm-1": 175, "symmetry": "B2u (∥ b)", "relative_intensity": 10, "raman_active": false, "kinetic_energy": "O 50%, Sr 43%"}, {"frequency_cm-1": 176, "symmetry": "Au", "relative_intensity": null, "raman_active": false, "kinetic_energy": "O 79%"}, {"frequency_cm-1": 177, "symmetry": "B3g", "relative_intensity": null, "raman_active": true, "kinetic_energy": "Sr 68%, O 29%"}, {"frequency_cm-1": 181, "symmetry": "B1u (∥ c)", "relative_intensity": 3, "raman_active": false, "kinetic_energy": "O 50%, Sr 44%"}, {"frequency_cm-1": 182, "symmetry": "B3g", "relative_intensity": null, "raman_active": true, "kinetic_energy": "O 67%, Sr 23%"}, {"frequency_cm-1": 185, "symmetry": "B2u (∥ b)", "relative_intensity": 0, "raman_active": false, "kinetic_energy": "O 82%", "motion": "turns BO₃ groups"}, {"frequency_cm-1": 186, "symmetry": "B1g", "relative_intensity": null, "raman_active": true, "kinetic_energy": "O 71%, Sr 21%"}, {"frequency_cm-1": 187, "symmetry": "B1u (∥ c)", "relative_intensity": 1, "raman_active": false, "kinetic_energy": "O 63%, Sr 29%"}, {"frequency_cm-1": 191, "symmetry": "Ag", "relative_intensity": null, "raman_active": true, "kinetic_energy": "O 60%, Sr 23%"}, {"frequency_cm-1": 191, "symmetry": "Au", "relative_intensity": null, "raman_active": false, "kinetic_energy": "O 68%, Sr 26%"}, {"frequency_cm-1": 195, "symmetry": "B2g", "relative_intensity": null, "raman_active": true, "kinetic_energy": "O 60%, Sr 31%"}, {"frequency_cm-1": 197, "symmetry": "B3u (∥ a)", "relative_intensity": 0, "raman_active": false, "kinetic_energy": "O 61%, Sr 27%"}, {"frequency_cm-1": 199, "symmetry": "B2u (∥ b)", "relative_intensity": 8, "raman_active": false, "kinetic_energy": "O 75%, Sr 19%"}, {"frequency_cm-1": 201, "symmetry": "Au", "relative_intensity": null, "raman_active": false, "kinetic_energy": "Sr 58%, O 34%"}, {"frequency_cm-1": 202, "symmetry": "B2g", "relative_intensity": null, "raman_active": true, "kinetic_energy": "O 53%, Sr 38%"}, {"frequency_cm-1": 202, "symmetry": "B1u (∥ c)", "relative_intensity": 0, "raman_active": false, "kinetic_energy": "O 73%", "motion": "shifts BO₃ groups"}, {"frequency_cm-1": 204, "symmetry": "Ag", "relative_intensity": null, "raman_active": true, "kinetic_energy": "O 68%, Sr 20%"}, {"frequency_cm-1": 204, "symmetry": "B3g", "relative_intensity": null, "raman_active": true, "kinetic_energy": "O 67%, Sr 27%"}, {"frequency_cm-1": 207, "symmetry": "B1g", "relative_intensity": null, "raman_active": true, "kinetic_energy": "O 75%"}, {"frequency_cm-1": 208, "symmetry": "B3u (∥ a)", "relative_intensity": 11, "raman_active": false, "kinetic_energy": "O 72%, Sr 16%"}, {"frequency_cm-1": 209, "symmetry": "B2g", "relative_intensity": null, "raman_active": true, "kinetic_energy": "O 50%, Sr 47%"}, {"frequency_cm-1": 209, "symmetry": "Au", "relative_intensity": null, "raman_active": false, "kinetic_energy": "O 65%, Sr 28%"}, {"frequency_cm-1": 210, "symmetry": "B1u (∥ c)", "relative_intensity": 0, "raman_active": false, "kinetic_energy": "Sr 62%, O 24%"}, {"frequency_cm-1": 215, "symmetry": "B2u (∥ b)", "relative_intensity": 10, "raman_active": false, "kinetic_energy": "O 78%"}, {"frequency_cm-1": 215, "symmetry": "B1g", "relative_intensity": null, "raman_active": true, "kinetic_energy": "O 84%", "motion": "turns BO₃ groups"}, {"frequency_cm-1": 215, "symmetry": "B3g", "relative_intensity": null, "raman_active": true, "kinetic_energy": "O 83%"}, {"frequency_cm-1": 220, "symmetry": "Ag", "relative_intensity": null, "raman_active": true, "kinetic_energy": "O 74%", "motion": "shifts BO₃ groups"}, {"frequency_cm-1": 221, "symmetry": "B2u (∥ b)", "relative_intensity": 0, "raman_active": false, "kinetic_energy": "O 69%, Sr 22%"}, {"frequency_cm-1": 223, "symmetry": "B3u (∥ a)", "relative_intensity": 2, "raman_active": false, "kinetic_energy": "O 63%, Sr 20%"}, {"frequency_cm-1": 224, "symmetry": "Ag", "relative_intensity": null, "raman_active": true, "kinetic_energy": "O 63%, Sr 24%"}, {"frequency_cm-1": 224, "symmetry": "B1u (∥ c)", "relative_intensity": 10, "raman_active": false, "kinetic_energy": "O 56%, Sr 26%"}, {"frequency_cm-1": 225, "symmetry": "B3g", "relative_intensity": null, "raman_active": true, "kinetic_energy": "O 64%, Sr 28%"}, {"frequency_cm-1": 226, "symmetry": "B2g", "relative_intensity": null, "raman_active": true, "kinetic_energy": "O 60%, Sr 25%"}, {"frequency_cm-1": 226, "symmetry": "Au", "relative_intensity": null, "raman_active": false, "kinetic_energy": "O 65%, Sr 27%", "motion": "shifts BO₃ groups"}, {"frequency_cm-1": 233, "symmetry": "B3u (∥ a)", "relative_intensity": 3, "raman_active": false, "kinetic_energy": "O 75%", "motion": "shifts BO₃ groups"}, {"frequency_cm-1": 237, "symmetry": "B1g", "relative_intensity": null, "raman_active": true, "kinetic_energy": "O 74%"}, {"frequency_cm-1": 238, "symmetry": "Ag", "relative_intensity": null, "raman_active": true, "kinetic_energy": "O 78%", "motion": "shifts BO₃ groups"}, {"frequency_cm-1": 239, "symmetry": "B1g", "relative_intensity": null, "raman_active": true, "kinetic_energy": "O 74%, Sr 17%"}, {"frequency_cm-1": 240, "symmetry": "B2g", "relative_intensity": null, "raman_active": true, "kinetic_energy": "O 39%, F 35%, Sr 21%"}, {"frequency_cm-1": 246, "symmetry": "Ag", "relative_intensity": null, "raman_active": true, "kinetic_energy": "O 59%, Sr 31%"}, {"frequency_cm-1": 246, "symmetry": "B3g", "relative_intensity": null, "raman_active": true, "kinetic_energy": "O 59%, F 28%"}, {"frequency_cm-1": 247, "symmetry": "B2u (∥ b)", "relative_intensity": 1, "raman_active": false, "kinetic_energy": "O 80%, Sr 15%", "motion": "turns BO₃ groups"}, {"frequency_cm-1": 248, "symmetry": "B3u (∥ a)", "relative_intensity": 6, "raman_active": false, "kinetic_energy": "O 70%, Sr 23%"}, {"frequency_cm-1": 248, "symmetry": "B1u (∥ c)", "relative_intensity": 1, "raman_active": false, "kinetic_energy": "Sr 38%, F 35%, O 24%"}, {"frequency_cm-1": 250, "symmetry": "B3u (∥ a)", "relative_intensity": 8, "raman_active": false, "kinetic_energy": "O 74%", "motion": "shifts BO₃ groups"}, {"frequency_cm-1": 256, "symmetry": "Ag", "relative_intensity": null, "raman_active": true, "kinetic_energy": "O 70%", "motion": "shifts BO₃ groups"}, {"frequency_cm-1": 256, "symmetry": "Au", "relative_intensity": null, "raman_active": false, "kinetic_energy": "F 48%, O 37%"}, {"frequency_cm-1": 258, "symmetry": "B1u (∥ c)", "relative_intensity": 9, "raman_active": false, "kinetic_energy": "O 74%, Sr 17%"}, {"frequency_cm-1": 259, "symmetry": "B2g", "relative_intensity": null, "raman_active": true, "kinetic_energy": "O 63%, Sr 20%", "motion": "shifts BO₃ groups"}, {"frequency_cm-1": 260, "symmetry": "B2u (∥ b)", "relative_intensity": 0, "raman_active": false, "kinetic_energy": "O 61%, F 22%"}, {"frequency_cm-1": 260, "symmetry": "B3g", "relative_intensity": null, "raman_active": true, "kinetic_energy": "O 64%, F 23%"}, {"frequency_cm-1": 261, "symmetry": "Au", "relative_intensity": null, "raman_active": false, "kinetic_energy": "O 71%, Sr 15%"}, {"frequency_cm-1": 263, "symmetry": "B1g", "relative_intensity": null, "raman_active": true, "kinetic_energy": "O 75%", "motion": "shifts BO₃ groups"}, {"frequency_cm-1": 266, "symmetry": "Ag", "relative_intensity": null, "raman_active": true, "kinetic_energy": "O 58%, Sr 28%"}, {"frequency_cm-1": 269, "symmetry": "B2g", "relative_intensity": null, "raman_active": true, "kinetic_energy": "O 77%", "motion": "shifts BO₃ groups"}, {"frequency_cm-1": 270, "symmetry": "B1u (∥ c)", "relative_intensity": 7, "raman_active": false, "kinetic_energy": "O 71%, Sr 16%", "motion": "shifts BO₃ groups"}, {"frequency_cm-1": 275, "symmetry": "B1g", "relative_intensity": null, "raman_active": true, "kinetic_energy": "O 87%", "motion": "turns BO₃ groups"}, {"frequency_cm-1": 276, "symmetry": "Au", "relative_intensity": null, "raman_active": false, "kinetic_energy": "O 91%", "motion": "turns BO₃ groups"}, {"frequency_cm-1": 281, "symmetry": "B3u (∥ a)", "relative_intensity": 3, "raman_active": false, "kinetic_energy": "O 78%", "motion": "turns BO₃ groups"}, {"frequency_cm-1": 281, "symmetry": "B2g", "relative_intensity": null, "raman_active": true, "kinetic_energy": "O 77%"}, {"frequency_cm-1": 282, "symmetry": "B3g", "relative_intensity": null, "raman_active": true, "kinetic_energy": "O 84%"}, {"frequency_cm-1": 284, "symmetry": "B1u (∥ c)", "relative_intensity": 3, "raman_active": false, "kinetic_energy": "O 86%", "motion": "turns BO₃ groups"}, {"frequency_cm-1": 285, "symmetry": "B3g", "relative_intensity": null, "raman_active": true, "kinetic_energy": "O 70%, F 17%", "motion": "turns BO₃ groups"}, {"frequency_cm-1": 287, "symmetry": "Ag", "relative_intensity": null, "raman_active": true, "kinetic_energy": "O 77%", "motion": "turns BO₃ groups"}, {"frequency_cm-1": 289, "symmetry": "B2u (∥ b)", "relative_intensity": 0, "raman_active": false, "kinetic_energy": "O 85%", "motion": "turns BO₃ groups"}, {"frequency_cm-1": 290, "symmetry": "Au", "relative_intensity": null, "raman_active": false, "kinetic_energy": "O 87%", "motion": "turns BO₃ groups"}, {"frequency_cm-1": 294, "symmetry": "B1g", "relative_intensity": null, "raman_active": true, "kinetic_energy": "O 55%, F 39%"}, {"frequency_cm-1": 298, "symmetry": "B2u (∥ b)", "relative_intensity": 3, "raman_active": false, "kinetic_energy": "F 44%, O 43%"}, {"frequency_cm-1": 303, "symmetry": "B3u (∥ a)", "relative_intensity": 0, "raman_active": false, "kinetic_energy": "O 64%, F 15%"}, {"frequency_cm-1": 306, "symmetry": "B2g", "relative_intensity": null, "raman_active": true, "kinetic_energy": "O 66%, F 16%", "motion": "shifts BO₃ groups"}, {"frequency_cm-1": 309, "symmetry": "B3u (∥ a)", "relative_intensity": 0, "raman_active": false, "kinetic_energy": "O 52%, Sr 28%", "motion": "shifts BO₃ groups"}, {"frequency_cm-1": 316, "symmetry": "B3g", "relative_intensity": null, "raman_active": true, "kinetic_energy": "O 66%, F 18%"}, {"frequency_cm-1": 317, "symmetry": "B1u (∥ c)", "relative_intensity": 0, "raman_active": false, "kinetic_energy": "O 60%, F 34%"}, {"frequency_cm-1": 319, "symmetry": "Ag", "relative_intensity": null, "raman_active": true, "kinetic_energy": "F 73%, O 16%"}, {"frequency_cm-1": 324, "symmetry": "B3u (∥ a)", "relative_intensity": 0, "raman_active": false, "kinetic_energy": "F 55%, O 28%"}, {"frequency_cm-1": 328, "symmetry": "B2u (∥ b)", "relative_intensity": 0, "raman_active": false, "kinetic_energy": "O 79%"}, {"frequency_cm-1": 329, "symmetry": "Au", "relative_intensity": null, "raman_active": false, "kinetic_energy": "O 74%, F 18%", "motion": "turns BO₃ groups"}, {"frequency_cm-1": 337, "symmetry": "B1u (∥ c)", "relative_intensity": 4, "raman_active": false, "kinetic_energy": "F 53%, O 37%"}, {"frequency_cm-1": 337, "symmetry": "B2g", "relative_intensity": null, "raman_active": true, "kinetic_energy": "F 72%"}, {"frequency_cm-1": 342, "symmetry": "B1g", "relative_intensity": null, "raman_active": true, "kinetic_energy": "O 44%, F 24%, Sr 21%"}, {"frequency_cm-1": 579, "symmetry": "B3g", "relative_intensity": null, "raman_active": true, "kinetic_energy": "O 91%", "motion": "bends BO₃ groups"}, {"frequency_cm-1": 581, "symmetry": "B3u (∥ a)", "relative_intensity": 0, "raman_active": false, "kinetic_energy": "O 89%", "motion": "bends BO₃ groups"}, {"frequency_cm-1": 581, "symmetry": "Ag", "relative_intensity": null, "raman_active": true, "kinetic_energy": "O 89%", "motion": "bends BO₃ groups"}, {"frequency_cm-1": 582, "symmetry": "B2u (∥ b)", "relative_intensity": 0, "raman_active": false, "kinetic_energy": "O 90%", "motion": "bends BO₃ groups"}, {"frequency_cm-1": 585, "symmetry": "B2g", "relative_intensity": null, "raman_active": true, "kinetic_energy": "O 91%", "motion": "bends BO₃ groups"}, {"frequency_cm-1": 586, "symmetry": "B3u (∥ a)", "relative_intensity": 0, "raman_active": false, "kinetic_energy": "O 91%", "motion": "bends BO₃ groups"}, {"frequency_cm-1": 586, "symmetry": "Ag", "relative_intensity": null, "raman_active": true, "kinetic_energy": "O 91%", "motion": "bends BO₃ groups"}, {"frequency_cm-1": 586, "symmetry": "B1g", "relative_intensity": null, "raman_active": true, "kinetic_energy": "O 91%", "motion": "bends BO₃ groups"}, {"frequency_cm-1": 588, "symmetry": "Au", "relative_intensity": null, "raman_active": false, "kinetic_energy": "O 91%", "motion": "bends BO₃ groups"}, {"frequency_cm-1": 589, "symmetry": "B3u (∥ a)", "relative_intensity": 0, "raman_active": false, "kinetic_energy": "O 92%", "motion": "bends BO₃ groups"}, {"frequency_cm-1": 591, "symmetry": "B1u (∥ c)", "relative_intensity": 0, "raman_active": false, "kinetic_energy": "O 91%", "motion": "bends BO₃ groups"}, {"frequency_cm-1": 593, "symmetry": "B2u (∥ b)", "relative_intensity": 0, "raman_active": false, "kinetic_energy": "O 93%", "motion": "bends BO₃ groups"}, {"frequency_cm-1": 594, "symmetry": "B1u (∥ c)", "relative_intensity": 1, "raman_active": false, "kinetic_energy": "O 91%", "motion": "bends BO₃ groups"}, {"frequency_cm-1": 594, "symmetry": "Ag", "relative_intensity": null, "raman_active": true, "kinetic_energy": "O 91%", "motion": "bends BO₃ groups"}, {"frequency_cm-1": 595, "symmetry": "Au", "relative_intensity": null, "raman_active": false, "kinetic_energy": "O 91%", "motion": "bends BO₃ groups"}, {"frequency_cm-1": 596, "symmetry": "B2g", "relative_intensity": null, "raman_active": true, "kinetic_energy": "O 91%", "motion": "bends BO₃ groups"}, {"frequency_cm-1": 600, "symmetry": "B3u (∥ a)", "relative_intensity": 0, "raman_active": false, "kinetic_energy": "O 93%", "motion": "bends BO₃ groups"}, {"frequency_cm-1": 600, "symmetry": "B3g", "relative_intensity": null, "raman_active": true, "kinetic_energy": "O 93%", "motion": "bends BO₃ groups"}, {"frequency_cm-1": 602, "symmetry": "B1g", "relative_intensity": null, "raman_active": true, "kinetic_energy": "O 91%", "motion": "bends BO₃ groups"}, {"frequency_cm-1": 602, "symmetry": "B2g", "relative_intensity": null, "raman_active": true, "kinetic_energy": "O 90%", "motion": "bends BO₃ groups"}, {"frequency_cm-1": 603, "symmetry": "B1u (∥ c)", "relative_intensity": 0, "raman_active": false, "kinetic_energy": "O 90%", "motion": "bends BO₃ groups"}, {"frequency_cm-1": 605, "symmetry": "B1u (∥ c)", "relative_intensity": 0, "raman_active": false, "kinetic_energy": "O 92%", "motion": "bends BO₃ groups"}, {"frequency_cm-1": 606, "symmetry": "Ag", "relative_intensity": null, "raman_active": true, "kinetic_energy": "O 91%", "motion": "bends BO₃ groups"}, {"frequency_cm-1": 610, "symmetry": "B2g", "relative_intensity": null, "raman_active": true, "kinetic_energy": "O 92%", "motion": "bends BO₃ groups"}, {"frequency_cm-1": 755, "symmetry": "Au", "relative_intensity": null, "raman_active": false, "kinetic_energy": "B 80%, O 20%", "motion": "bends BO₃ groups"}, {"frequency_cm-1": 755, "symmetry": "B2u (∥ b)", "relative_intensity": 0, "raman_active": false, "kinetic_energy": "B 80%, O 20%", "motion": "bends BO₃ groups"}, {"frequency_cm-1": 757, "symmetry": "B1u (∥ c)", "relative_intensity": 0, "raman_active": false, "kinetic_energy": "B 80%, O 20%", "motion": "bends BO₃ groups"}, {"frequency_cm-1": 758, "symmetry": "B3u (∥ a)", "relative_intensity": 8, "raman_active": false, "kinetic_energy": "B 79%, O 21%", "motion": "bends BO₃ groups"}, {"frequency_cm-1": 773, "symmetry": "B3g", "relative_intensity": null, "raman_active": true, "kinetic_energy": "B 81%, O 18%", "motion": "bends BO₃ groups"}, {"frequency_cm-1": 774, "symmetry": "Au", "relative_intensity": null, "raman_active": false, "kinetic_energy": "B 83%, O 17%", "motion": "bends BO₃ groups"}, {"frequency_cm-1": 774, "symmetry": "B1g", "relative_intensity": null, "raman_active": true, "kinetic_energy": "B 79%, O 21%", "motion": "bends BO₃ groups"}, {"frequency_cm-1": 774, "symmetry": "Ag", "relative_intensity": null, "raman_active": true, "kinetic_energy": "B 79%, O 21%", "motion": "bends BO₃ groups"}, {"frequency_cm-1": 775, "symmetry": "B2u (∥ b)", "relative_intensity": 10, "raman_active": false, "kinetic_energy": "B 82%, O 17%", "motion": "bends BO₃ groups"}, {"frequency_cm-1": 777, "symmetry": "B3g", "relative_intensity": null, "raman_active": true, "kinetic_energy": "B 79%, O 21%", "motion": "bends BO₃ groups"}, {"frequency_cm-1": 777, "symmetry": "B2g", "relative_intensity": null, "raman_active": true, "kinetic_energy": "B 78%, O 22%", "motion": "bends BO₃ groups"}, {"frequency_cm-1": 784, "symmetry": "B1g", "relative_intensity": null, "raman_active": true, "kinetic_energy": "B 80%, O 20%", "motion": "bends BO₃ groups"}, {"frequency_cm-1": 919, "symmetry": "Au", "relative_intensity": null, "raman_active": false, "kinetic_energy": "O 100%", "motion": "stretches B–O symmetrically"}, {"frequency_cm-1": 919, "symmetry": "B2u (∥ b)", "relative_intensity": 0, "raman_active": false, "kinetic_energy": "O 100%", "motion": "stretches B–O symmetrically"}, {"frequency_cm-1": 919, "symmetry": "B3u (∥ a)", "relative_intensity": 0, "raman_active": false, "kinetic_energy": "O 100%", "motion": "stretches B–O symmetrically"}, {"frequency_cm-1": 919, "symmetry": "B1u (∥ c)", "relative_intensity": 0, "raman_active": false, "kinetic_energy": "O 100%", "motion": "stretches B–O symmetrically"}, {"frequency_cm-1": 922, "symmetry": "B1g", "relative_intensity": null, "raman_active": true, "kinetic_energy": "O 100%", "motion": "stretches B–O symmetrically"}, {"frequency_cm-1": 922, "symmetry": "Ag", "relative_intensity": null, "raman_active": true, "kinetic_energy": "O 100%", "motion": "stretches B–O symmetrically"}, {"frequency_cm-1": 923, "symmetry": "B3g", "relative_intensity": null, "raman_active": true, "kinetic_energy": "O 100%", "motion": "stretches B–O symmetrically"}, {"frequency_cm-1": 923, "symmetry": "B2g", "relative_intensity": null, "raman_active": true, "kinetic_energy": "O 100%", "motion": "stretches B–O symmetrically"}, {"frequency_cm-1": 936, "symmetry": "B1u (∥ c)", "relative_intensity": 0, "raman_active": false, "kinetic_energy": "O 99%", "motion": "stretches B–O symmetrically"}, {"frequency_cm-1": 936, "symmetry": "B2g", "relative_intensity": null, "raman_active": true, "kinetic_energy": "O 100%", "motion": "stretches B–O symmetrically"}, {"frequency_cm-1": 939, "symmetry": "Ag", "relative_intensity": null, "raman_active": true, "kinetic_energy": "O 99%", "motion": "stretches B–O symmetrically"}, {"frequency_cm-1": 940, "symmetry": "B3u (∥ a)", "relative_intensity": 0, "raman_active": false, "kinetic_energy": "O 99%", "motion": "stretches B–O symmetrically"}, {"frequency_cm-1": 1220, "symmetry": "Ag", "relative_intensity": null, "raman_active": true, "kinetic_energy": "B 74%, O 26%", "motion": "stretches B–O antisymmetrically"}, {"frequency_cm-1": 1220, "symmetry": "B1g", "relative_intensity": null, "raman_active": true, "kinetic_energy": "B 74%, O 26%", "motion": "stretches B–O antisymmetrically"}, {"frequency_cm-1": 1224, "symmetry": "B1u (∥ c)", "relative_intensity": 100, "raman_active": false, "kinetic_energy": "B 75%, O 25%", "motion": "stretches B–O antisymmetrically"}, {"frequency_cm-1": 1225, "symmetry": "B2g", "relative_intensity": null, "raman_active": true, "kinetic_energy": "B 74%, O 26%", "motion": "stretches B–O antisymmetrically"}, {"frequency_cm-1": 1228, "symmetry": "B3g", "relative_intensity": null, "raman_active": true, "kinetic_energy": "B 74%, O 26%", "motion": "stretches B–O antisymmetrically"}, {"frequency_cm-1": 1229, "symmetry": "Au", "relative_intensity": null, "raman_active": false, "kinetic_energy": "B 75%, O 25%", "motion": "stretches B–O antisymmetrically"}, {"frequency_cm-1": 1241, "symmetry": "Ag", "relative_intensity": null, "raman_active": true, "kinetic_energy": "B 75%, O 25%", "motion": "stretches B–O antisymmetrically"}, {"frequency_cm-1": 1242, "symmetry": "B3u (∥ a)", "relative_intensity": 5, "raman_active": false, "kinetic_energy": "B 75%, O 25%", "motion": "stretches B–O antisymmetrically"}, {"frequency_cm-1": 1251, "symmetry": "Au", "relative_intensity": null, "raman_active": false, "kinetic_energy": "B 75%, O 25%", "motion": "stretches B–O antisymmetrically"}, {"frequency_cm-1": 1251, "symmetry": "B1g", "relative_intensity": null, "raman_active": true, "kinetic_energy": "B 74%, O 26%", "motion": "stretches B–O antisymmetrically"}, {"frequency_cm-1": 1252, "symmetry": "B3g", "relative_intensity": null, "raman_active": true, "kinetic_energy": "B 75%, O 25%", "motion": "stretches B–O antisymmetrically"}, {"frequency_cm-1": 1253, "symmetry": "B1u (∥ c)", "relative_intensity": 5, "raman_active": false, "kinetic_energy": "B 75%, O 25%", "motion": "stretches B–O antisymmetrically"}, {"frequency_cm-1": 1253, "symmetry": "B2g", "relative_intensity": null, "raman_active": true, "kinetic_energy": "B 75%, O 25%", "motion": "stretches B–O antisymmetrically"}, {"frequency_cm-1": 1265, "symmetry": "B2u (∥ b)", "relative_intensity": 46, "raman_active": false, "kinetic_energy": "B 74%, O 26%", "motion": "stretches B–O antisymmetrically"}, {"frequency_cm-1": 1274, "symmetry": "Ag", "relative_intensity": null, "raman_active": true, "kinetic_energy": "B 73%, O 27%", "motion": "stretches B–O antisymmetrically"}, {"frequency_cm-1": 1285, "symmetry": "B2g", "relative_intensity": null, "raman_active": true, "kinetic_energy": "B 72%, O 27%", "motion": "stretches B–O antisymmetrically"}, {"frequency_cm-1": 1286, "symmetry": "B2u (∥ b)", "relative_intensity": 16, "raman_active": false, "kinetic_energy": "B 73%, O 27%", "motion": "stretches B–O antisymmetrically"}, {"frequency_cm-1": 1286, "symmetry": "B1u (∥ c)", "relative_intensity": 10, "raman_active": false, "kinetic_energy": "B 73%, O 27%", "motion": "stretches B–O antisymmetrically"}, {"frequency_cm-1": 1286, "symmetry": "B3u (∥ a)", "relative_intensity": 51, "raman_active": false, "kinetic_energy": "B 73%, O 26%", "motion": "stretches B–O antisymmetrically"}, {"frequency_cm-1": 1288, "symmetry": "Ag", "relative_intensity": null, "raman_active": true, "kinetic_energy": "B 73%, O 26%", "motion": "stretches B–O antisymmetrically"}, {"frequency_cm-1": 1291, "symmetry": "B1u (∥ c)", "relative_intensity": 0, "raman_active": false, "kinetic_energy": "B 73%, O 27%", "motion": "stretches B–O antisymmetrically"}, {"frequency_cm-1": 1292, "symmetry": "B2g", "relative_intensity": null, "raman_active": true, "kinetic_energy": "B 73%, O 27%", "motion": "stretches B–O antisymmetrically"}, {"frequency_cm-1": 1302, "symmetry": "B3u (∥ a)", "relative_intensity": 4, "raman_active": false, "kinetic_energy": "B 73%, O 27%", "motion": "stretches B–O antisymmetrically"}, {"frequency_cm-1": 1327, "symmetry": "B3u (∥ a)", "relative_intensity": 5, "raman_active": false, "kinetic_energy": "B 71%, O 29%", "motion": "stretches B–O antisymmetrically"}]}, "structure": {"cell": {"a": 7.23, "b": 14.07, "c": 9.818}, "sites": [["Sr", "4c", 0.2111, 0.25, 0.0195], ["Sr", "8d", 0.0288, 0.6126, 0.2532], ["Sr", "8d", 0.2483, 0.6199, 0.8741], ["B", "4c", 0.2179, 0.25, 0.6107], ["B", "8d", 0.1994, 0.0387, 0.0615], ["O", "4c", 0.0563, 0.25, 0.5373], ["O", "4c", 0.2153, 0.25, 0.7518], ["O", "4c", 0.3853, 0.25, 0.5447], ["O", "8d", 0.092, 0.0899, 0.1518], ["O", "8d", 0.219, 0.0449, 0.6041], ["O", "8d", 0.2231, 0.0694, 0.9286], ["F", "4c", 0.3656, 0.25, 0.2358]], "relaxed_in": "r²SCAN", "starting_structure": "a measured one from the Crystallography Open Database"}, "ground_state": {"method": "r²SCAN", "program": "dft", "energy_above_hull_meV_per_atom": 3, "magnetic_order": "none"}, "notes_on_the_results": {"notes": ["The Born charges, as means over directions and each element's atoms, are 2.44 for Sr, 1.88 for B, −1.84 for O and −1.32 for F. A line's dipole needn't follow from the mean Born charges, since their principal values run from 0.36 to 2.80 for B, from −2.68 to −1.28 for O and from −1.55 to −1.03 for F."]}, "run_times": {"this_property": ["r²SCAN DFPT Γ-point phonons, permittivity and Born charges with their ground state (72 atoms, 12 k-points, further k-points of its own for the field's response): 5.1 min on 16 vCPUs (AMD EPYC)."]}}